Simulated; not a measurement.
{"formula": "Pb3FeF9·H2O", "space_group": "P-1", "property": "band gap and magnetic moments under pressure", "method": {"name": "r²SCAN+U (U = 2.5 eV on Fe), from cells of slightly less and more volume with the shape and atoms relaxed, at 0 K", "program": "dft", "known_error": "In our tests of r²SCAN on nine mostly stiff crystals without moments, the gap's dE/d ln V was on average 1.0 eV from the measured one and its dE/dP 7 meV per GPa, though a soft crystal's error per GPa can be many times that, and those tests say nothing of a magnet's slopes."}, "notes": ["The slopes leave out spin–orbit coupling, which can change them.", "The remaining notes are on the crystal's structure and ground state.", "In our tests on five chlorides and bromides, the gap in r²SCAN with a U was up to 1.5 eV too narrow. We have tested no fluoride, whose gap may be several eV too narrow.", "r²SCAN+U can choose the wrong magnetic order, or give one to a crystal that really has none."], "structure": {"cell": {"a": 5.738, "b": 5.906, "c": 12.831, "alpha": 98.15, "beta": 95.46, "gamma": 90.72}, "sites": [["Pb", "2i", 0.1959, 0.3894, 0.1385], ["Pb", "2i", 0.2103, 0.9913, 0.3865], ["Pb", "2i", 0.2984, 0.5488, 0.6166], ["Fe", "2i", 0.2895, 0.1123, 0.8115], ["O", "2i", 0.164, 0.7267, 0.0136], ["H", "2i", 0.1226, 0.8491, 0.0678], ["H", "2i", 0.3256, 0.7588, 1.0017], ["F", "2i", -0.0126, 0.7415, 0.4928], ["F", "2i", 0.0181, 0.0199, 0.1712], ["F", "2i", 0.1046, 0.3741, 0.7746], ["F", "2i", 0.2694, 0.3616, 0.3287], ["F", "2i", 0.2312, 0.9837, 0.6604], ["F", "2i", 0.353, 0.2338, 0.9567], ["F", "2i", 0.4427, 0.7315, 0.2302], ["F", "2i", 0.4378, 0.8292, 0.828], ["F", "2i", 0.4937, 0.7466, 0.491]], "relaxed_in": "r²SCAN+U (U = 2.5 eV on Fe)", "starting_structure": "a measured one from the Crystallography Open Database"}, "values": {"gap_slope_with_pressure_meV_per_GPa": -62.5, "gap_slope_with_log_volume_eV": 3.18, "least_direct_gap_slope_with_log_volume_eV": 3.07, "log_moment_slope_with_log_volume": 0.01, "hydrostatic_bulk_modulus_GPa": 50.8}, "ground_state": {"method": "r²SCAN+U", "program": "dft", "energy_above_hull_meV_per_atom": 0, "band_gap_eV": 3.07, "band_gap_with_spin_orbit_eV": 3.03, "magnetic_order": "antiferromagnetic"}, "notes_on_the_results": {"notes": ["With 2% less and more volume (steps of 0.02 in ln V), and the shape and atoms relaxed, in the same magnetic order, the pressure changes by +1.10 and −0.93 GPa, which is a bulk modulus of 50.8 GPa. Each 1% of volume changes a by 0.38%, b by 0.22% and c by 0.43%, and the angles too.", "The r²SCAN+U gap changes by −68 meV when squeezed and by +59 meV when stretched, so dE/d ln V is 3.18 eV and dE/dP is −62.5 meV per GPa.", "The least direct gap changes by −66 meV when squeezed and by +56 meV when stretched, so its dE/d ln V is 3.07 eV and its dE/dP is −60.3 meV per GPa.", "The integral of the spin density's size, which is 0.31 μB per atom, changes by −0.01% when squeezed and by +0.01% when stretched, so d ln m/d ln V is 0.01."]}, "run_times": {"this_property": ["r²SCAN+U relaxation in a fixed cell, 9 runs (64 atoms, 56 k-points, spin-polarised): from 2.8 min (6 steps) to 4.6 min (10 steps) on 16 vCPUs (AMD EPYC), summing to 34 min.", "r²SCAN+U single point with band energies, 3 runs (64 atoms, 56 k-points, bands at 23 k-points, spin-polarised): 77 to 92 s each on 16 vCPUs (AMD EPYC), summing to 4.2 min.", "Together these used 10 vCPU-hours."]}}